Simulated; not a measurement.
{"formula": "UNpSbN2", "space_group": "I4mm", "property": "relaxed structure and formation energy", "method": {"name": "r²SCAN", "program": "dft", "known_error": "On compounds of Pa to Cm in our tests, with or without rVV10, it missed over 50 measured formation enthalpies by 0.07 to 0.08 eV per atom and 147 volumes by 2.2% on average."}, "notes": ["A learned potential took the relaxation's first steps, and DFT finished it. No distortion of lower symmetry was looked for, except any that an order of spins or orbitals brings, so the crystal may be unstable against one.", "The values with spin–orbit coupling rest on a further run, with no atom moved and the spins started along c. All the others leave it out. With Pa to Cm we haven't tested the coupling's effect on the formation energy against measurement, and it can differ much between functionals and between programs.", "The hull is built from a list of measured and predicted phases of these elements, in the same method. Most of those were relaxed by a learned potential and then loosely by DFT, which in a few left the potential's cell as it was.", "In our tests the cohesive energies of Th to Cm missed by up to 1 eV per atom.", "Our list of phases has no other structure of this formula, so none was compared.", "A partly filled 5f shell has several states in r²SCAN, and a calculation can end in one that is up to 0.1 eV per atom above the lowest, with another gap and another ranking of the magnetic orders. In our tests, r²SCAN's volumes for metals with moments on uranium, plutonium or americium ran from 6% too small to 15% too large. In our tests against measurement, r²SCAN bound U₂N₃ too strongly, by 0.12 to 0.15 eV per atom, though it had UN's formation energy right.", "The moments on uranium and neptunium are the spins alone, without the orbital moment, which opposes the spin and is usually as large or larger. The real moments on uranium and neptunium, and their order, may be quite different, and in many such metals they vanish.", "Uranium and neptunium have no stable isotopes, so this crystal is radioactive.", "r²SCAN can give a metal moments that are too large, or that the real one lacks, and can choose the wrong order."], "caution": "Some of these results are doubtful; see the notes after them.", "values": {"formation_energy_eV_per_atom": -1.483, "energy_above_hull_meV_per_atom": 0, "cohesive_energy_eV_per_atom": 5.87, "band_gap_eV": 0.0, "states_at_fermi_level_per_eV_per_atom": 0.1, "unenhanced_sommerfeld_coefficient_mJ_per_K2_per_mol_of_atoms": 0.23, "density_g_per_cm3": 10.89, "volume_Å3_per_atom": 19.05, "magnetic_order": "antiferromagnetic", "kind_of_order_is_decided_in_this_method": false, "net_moment_μB_per_formula_unit": 0.0, "formation_energy_with_spin_orbit_eV_per_atom": -1.499, "band_gap_with_spin_orbit_eV": 0.0, "states_at_fermi_level_with_spin_orbit_per_eV_per_atom": 0.28, "dimensions_of_bonding": 3, "is_polar": true, "nearest_neighbours_Å": {"U–N": 2.21, "Np–N": 2.31, "Np–Sb": 3.37}, "neighbours": {"U": "4 N at 2.21 Å, 4 Sb at 3.43 Å and 4 Np at 3.58 Å", "Np": "4 N at 2.31 Å, 4 Sb at 3.37 Å and 4 U at 3.58 Å", "Sb": "4 Np at 3.37 Å and 4 U at 3.43 Å", "N": "2 U at 2.21 Å and 2 Np at 2.31 Å"}, "shortest_distances_of_other_pairs_Å": {"U–U": 3.89, "Np–Np": 3.89, "Sb–Sb": 3.89}, "lowest_mixture_of_other_formulas": [{"formula": "Np2SbN2", "space_group": "I4/mmm", "share_of_atoms": 0.5, "formation_energy_eV_per_atom": -1.398, "structure_is_by_analogy": true}, {"formula": "U2SbN2", "space_group": "I4/mmm", "share_of_atoms": 0.5, "formation_energy_eV_per_atom": -1.488, "structure_is_from": "the Materials Project"}], "energy_above_that_mixture_meV_per_atom": -40}, "structure": {"cell": {"a": 3.888, "c": 12.604}, "sites": [["U", "2a", 0, 0, 0], ["Np", "2a", 0, 0, 0.318], ["Sb", "2a", 0, 0, 0.6627], ["N", "4b", 0, 0.5, 0.417]], "relaxed_in": "r²SCAN", "before_relaxation": {"source": "a calculated one from the Alexandria database", "left_out_as_compressed": true, "compared_with": "the relaxed cell, which is over 3% larger"}}, "notes_on_the_results": {"notes": ["The states at the Fermi level are averaged over about 0.1 eV. Its bands overlap so little that this average may be what gives it most of them, so they and the Sommerfeld coefficient are only rough.", "Through its 4 N, U shares edges with 4 Np, and corners with 4 U (U–N–U 123°). Through its 4 N, Np shares edges with 4 U, and corners with 4 Np (Np–N–Np 115°). That count leaves out Sb.", "The formation energy is relative to α-U, α-Np, rhombohedral Sb and N₂ molecules.", "The relaxed crystal is itself among the listed phases, one from Alexandria.", "The magnetic order is undecided, since the states that were compared may fill their orbitals differently.", "A distortion to a lower symmetry strains the crystal by up to 0.3%, which is averaged out in the structure that is given.", "It has no gap, as the valence and conduction bands overlap, by at least 0.03 eV. DFT can miss strong correlation in the 5f bands of uranium and neptunium, so the real states at the Fermi level may be quite different.", "With spin–orbit coupling it has no gap, as the valence and conduction bands overlap by at least 0.18 eV. Without it there is none, as they overlap by at least 0.03 eV. The two overlaps come from different k-points, so a change in them needn't all be the coupling's.", "Its bands, in r²SCAN, touch or overlap only slightly, and that functional can close a real gap."]}, "run_times": {"relaxation_and_ground_state": ["The learned potential PET-OMat, first guess at the structure, which DFT may not use (5 atoms): 8 s on 4 vCPUs (Intel Xeon).", "r²SCAN single point, 23 runs: from 19 s (5 atoms, 400 k-points, light settings) to 7.4 min (10 atoms, 200 k-points, spin-polarised, light settings) on 4 vCPUs (Intel Xeon), summing to 33 min.", "r²SCAN single point, 5 runs (spin-polarised): from 58 s (10 atoms, 576 k-points) to 4.7 min (20 atoms, 128 k-points, light settings) on 16 vCPUs, summing to 12 min.", "r²SCAN single point (20 atoms, 288 k-points, spin-polarised): 44 min on 32 vCPUs (Intel Xeon).", "r²SCAN relaxation (5 atoms, 400 k-points, spin-polarised, 7 steps): 4.1 min on 4 vCPUs (Intel Xeon).", "r²SCAN relaxation, 7 runs (spin-polarised): from 1.8 min (5 atoms, 972 k-points, 5 steps) to 5.5 min (10 atoms, 576 k-points, 5 steps) on 16 vCPUs, summing to 24 min.", "r²SCAN relaxation (20 atoms, 120 k-points, spin-polarised, 8 steps): 1.7 h on 32 vCPUs (Intel Xeon).", "r²SCAN relaxation, with its SCF unconverged (20 atoms, 120 k-points, spin-polarised): 15 min on 16 vCPUs (Intel Xeon).", "r²SCAN single point, with its SCF unconverged (20 atoms, 288 k-points, spin-polarised): 16 min on 16 vCPUs (AMD EPYC).", "r²SCAN single point with band energies, 4 runs (10 atoms, 486 k-points, spin-polarised): from 79 s (bands at 22 k-points) to 4.1 min (bands at 662 k-points) on 16 vCPUs (Intel Xeon), summing to 9.0 min.", "r²SCAN single point with density of states (10 atoms, 128 k-points, 1,024-point k-mesh for the density of states, spin-polarised): 66 s on 16 vCPUs (Intel Xeon).", "r²SCAN+SOC single point with density of states (10 atoms, 128 k-points, 1,024-point k-mesh for the density of states): 6.0 min on 16 vCPUs (Intel Xeon).", "r²SCAN+SOC single point with band energies (10 atoms, 128 k-points, bands at 14 k-points): 3.2 min on 16 vCPUs (Intel Xeon).", "Together these used 103 vCPU-hours."]}}